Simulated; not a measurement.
{"formula": "Cs2Gd6N2Te7", "space_group": "C2/m", "property": "Mössbauer parameters", "of": {"nucleus": "155Gd"}, "method": {"name": "r²SCAN+rVV10", "program": "dft", "known_error": "In our tests its isomer shifts missed 17 measured ones by 0.02 mm/s on average, of a range of 0.7."}, "notes": ["The parameters are for atoms at rest. Velocities are for the γ ray of 86.5 keV. The coupling is eQVzz, for the ground level's tabulated quadrupole moment Q of +1270 mb (Stone, IAEA, INDC(NDS)-0833, 2021). A site's number counts its element's sites in the structure's order.", "The isomer shift is against a source in SmPd₃, from the density at the nucleus by a straight line that is fitted to the measured shifts of 17 sites. Thirteen of those sites are in closely related silicides, and none is in an oxide. In our tests on three metals, Vzz was 0.4 to 1.6 times the measured one.", "Spin–orbit coupling is left out, which can move the gradients at and beside Gd and Te. In our tests it moved some heavy elements' by next to nothing, and Bi's in Bi₂Se₃ by over half.", "The gradients are those of the magnetic state, whose order, uneven filling of the orbitals or slight distortion can give a site a gradient or an asymmetry that the structure's symmetry forbids.", "The remaining notes are on the crystal's structure and ground state.", "Without spin–orbit coupling, a narrow gap in r²SCAN+rVV10 of a compound of Sb, Te, Hg or Tl can be too wide as well as too narrow.", "With spin–orbit coupling a gap in r²SCAN+rVV10 is usually too narrow, so it needn't be nearer the real one than the gap without.", "r²SCAN+rVV10 can choose the wrong magnetic order, or give one to a crystal that really has none."], "caution": "The crystal's structure or ground state is in some doubt; see the notes after the results.", "structure": {"cell": {"a": 23.981, "b": 4.238, "c": 11.444, "beta": 103.71}, "sites": [["Cs", "4i", 0.0663, 0, 0.6974], ["Gd", "4i", 0.1648, 0, 0.391], ["Gd", "4i", 0.2158, 0, 0.13], ["Gd", "4i", 0.4098, 0, 0.8629], ["N", "4i", 0.1377, 0, 0.1956], ["Te", "2a", 0, 0, 0], ["Te", "4i", 0.2405, 0, 0.6623], ["Te", "4i", 0.3367, 0, 0.0584], ["Te", "4i", 0.4254, 0, 0.5952]], "relaxed_in": "r²SCAN+rVV10", "starting_structure": "a calculated one from the Open Quantum Materials Database"}, "values": {"sites": {"Gd1": {"isomer_shift_mm_per_s": 0.47, "quadrupole_coupling_mm_per_s": -8.62, "Vzz_1e21_V_per_m2": -19.6, "asymmetry": 0.2, "Vzz_axis": "towards a neighbouring N"}, "Gd2": {"isomer_shift_mm_per_s": 0.47, "quadrupole_coupling_mm_per_s": -9.42, "Vzz_1e21_V_per_m2": -21.4, "asymmetry": 0.2, "Vzz_axis": "towards a neighbouring N"}, "Gd3": {"isomer_shift_mm_per_s": 0.54, "quadrupole_coupling_mm_per_s": -10.22, "Vzz_1e21_V_per_m2": -23.2, "asymmetry": 0.31, "Vzz_axis": "along b"}}, "mean_isomer_shift_mm_per_s": 0.49}, "ground_state": {"method": "r²SCAN+rVV10", "program": "dft", "energy_above_hull_meV_per_atom": 0, "magnetic_order": "antiferromagnetic", "kind_of_order_is_decided_in_this_method": false}, "notes_on_the_results": {"notes": ["No hyperfine field is given, since in our tests at Eu and Gd its contact part was 3 to 8 times the whole measured field.", "The remaining notes are on the crystal's structure and ground state.", "The magnetic order is undecided, since the lowest states are too close to rank with confidence.", "The gap depends on the order: in r²SCAN+rVV10 and on the same k-points, another state, with a net moment of 14.0 μB per formula unit, has a gap that is 0.11 eV narrower."]}, "run_times": {"this_property": ["r²SCAN+rVV10 single point with electric field gradients (17 atoms, 96 k-points, spin-polarised): 3.0 min on 16 vCPUs (AMD EPYC)."]}}